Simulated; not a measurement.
{"formula": "InGa4Sb5", "space_group": "R3m", "property": "phonon spectrum", "method": {"name": "harmonic phonons by finite displacements in r²SCAN+rVV10", "program": "The DFT code for the forces and phonopy 4.13 for the dynamical matrices, with our own scripts for the force constants, their interpolation and the sums", "known_error": "In our tests of r²SCAN on insulators without moments, the highest optical frequency at Γ, without any longitudinal shift, was typically 1.3% from the measured one (91 crystals) and the entropy at 298 K 1.2% (62), with nine in ten within about 6 and 4%, but one soft polar mode was 30% too low. Those tests had phonopy's usual interpolation, and not this one, which hasn't been tested against measurement. It's least sure for the softest sound waves, which it can make too stiff or too soft, and so for the displacements, above all in layers, chains or molecules."}, "notes": ["The force constants are from frozen waves at 4 distinct wavevectors, on a superlattice that is at least 8 Å across. The softest waves were calculated again with more k-points.", "The band gap in r²SCAN+rVV10 is too small for Born charges, so the LO–TO splitting is left out near Γ, and the top of each band of modes may be too low. So may the highest frequency, and any gap between the bands may be too wide or not be real.", "On a superlattice under 10 Å across the displacements may be off by 5% or more, since it has few of the long waves on which they rest.", "The sums over the modes are given whether or not the crystal survives to each temperature, and leave out anharmonicity and thermal expansion.", "An instability between the calculated wavevectors could be missed, as could a weak one to a uniform strain.", "The Debye temperature is that of a Debye spectrum with the same mean frequency, and can lie far from the usual one, which rests on the sound waves.", "Wavevectors q are in the reciprocal axes of the conventional cell.", "The values leave out spin–orbit coupling.", "The remaining notes are on the crystal's structure and ground state.", "With spin–orbit coupling a gap in r²SCAN+rVV10 is usually too narrow, so it needn't be nearer the real one than the gap without."], "caution": "Some of these results are doubtful; see the notes after them.", "values": {"has_imaginary_modes": false, "highest_frequency_cm-1": 230, "optical_frequencies_at_gamma_cm-1": [30, 30, 33, 33, 40, 40, 44, 44, 78, 81, 139, 141, 182, 191, 191, 207, 211, 211, 212, 212, 214, 214, 217, 217, 217, 224, 225], "frequencies_at_zone_boundary_cm-1": {"q = (0, 0, 3/2)": [19, 19, 20, 20, 35, 35, 40, 41, 41, 41, 44, 44, 112, 115, 153, 181, 192, 192, 208, 211, 211, 212, 212, 214, 214, 217, 217, 217, 225, 230], "q = (1/2, 0, 1/2)": [28, 40, 48, 52, 55, 57, 59, 65, 72, 74, 128, 134, 148, 151, 152, 174, 188, 191, 193, 194, 197, 200, 200, 202, 204, 208, 209, 212, 214, 215], "q = (0, 1/2, 1)": [29, 47, 49, 51, 53, 58, 58, 58, 72, 76, 134, 135, 140, 146, 157, 174, 189, 191, 192, 194, 195, 201, 201, 201, 205, 208, 209, 212, 214, 216]}, "dispersion_cm-1": {"(ζ, 0, 0)": {"ζ = 0": [0, 0, 0, 30, 30, 33, 33, 40, 40, 44, 44, 78, 81, 139, 141, 182, 191, 191, 207, 211, 211, 212, 212, 214, 214, 217, 217, 217, 224, 225], "ζ = 3/4*": [29, 38, 39, 43, 45, 52, 53, 53, 73, 82, 84, 100, 119, 125, 145, 174, 193, 193, 198, 205, 206, 207, 209, 210, 210, 212, 212, 215, 218, 222], "ζ = 3/2": [29, 47, 49, 51, 53, 58, 58, 58, 72, 76, 134, 135, 140, 146, 157, 174, 189, 191, 192, 194, 195, 201, 201, 201, 205, 208, 209, 212, 214, 216]}, "(ζ, ζ, 0)": {"ζ = 0": [0, 0, 0, 30, 30, 33, 33, 40, 40, 44, 44, 78, 81, 139, 141, 182, 191, 191, 207, 211, 211, 212, 212, 214, 214, 217, 217, 217, 224, 225], "ζ = 1/3*": [44, 48, 52, 59, 60, 71, 89, 92, 93, 94, 135, 138, 140, 141, 142, 167, 181, 182, 183, 183, 195, 201, 205, 207, 207, 207, 210, 211, 211, 211], "ζ = 1/2": [29, 47, 49, 51, 53, 58, 58, 58, 72, 76, 134, 135, 140, 146, 157, 174, 189, 191, 192, 194, 195, 201, 201, 201, 205, 208, 209, 212, 214, 216]}, "(0, 0, ζ)": {"ζ = 0": [0, 0, 0, 30, 30, 33, 33, 40, 40, 44, 44, 78, 81, 139, 141, 182, 191, 191, 207, 211, 211, 212, 212, 214, 214, 217, 217, 217, 224, 225], "ζ = 3/4*": [10, 10, 20, 26, 26, 34, 34, 40, 40, 44, 44, 61, 97, 128, 149, 182, 192, 192, 208, 211, 211, 212, 212, 214, 214, 217, 217, 217, 224, 228], "ζ = 3/2": [19, 19, 20, 20, 35, 35, 40, 41, 41, 41, 44, 44, 112, 115, 153, 181, 192, 192, 208, 211, 211, 212, 212, 214, 214, 217, 217, 217, 225, 230]}}, "density_of_states": {"bin_width_cm-1": 20, "percent_of_modes": [0, 5, 16, 10, 5, 2, 7, 5, 3, 14, 31, 2]}, "mean_frequency_cm-1": 141, "mean_frequency_by_element_cm-1": {"In": 124, "Ga": 162, "Sb": 128}, "debye_temperature_of_the_mean_frequency_K": 270, "widest_gap_cm-1": 10, "branch_groups": [{"branches": 15, "range_cm-1": [0, 157], "kinetic_energy_percent": {"Sb": 64, "Ga": 26}}, {"branches": 15, "range_cm-1": [167, 230], "kinetic_energy_percent": {"Ga": 54, "Sb": 36, "In": 10}}], "zero_point_energy_meV_per_atom": 26.2, "vibrational_free_energy_meV_per_atom": {"50 K": 25, "100 K": 19, "200 K": -5, "298 K": -41, "600 K": -193, "1000 K": -455}, "vibrational_entropy_J_per_K_mol_atoms": {"50 K": 6.6, "100 K": 15.9, "200 K": 30.0, "298 K": 39.3, "600 K": 56.3, "1000 K": 69.0}, "isochoric_heat_capacity_J_per_K_mol_atoms": {"50 K": 9.5, "100 K": 17.4, "200 K": 22.5, "298 K": 23.8, "600 K": 24.7, "1000 K": 24.8}, "isochoric_specific_heat_at_298_K_J_per_g_K": 0.237, "mean_on_site_force_constant_N_per_m": {"In": 136, "Ga": 125, "Sb": 148}, "rms_displacement_along_one_axis_at_298_K_Å": {"In": 0.133, "Ga": 0.113, "Sb": 0.11}, "rms_displacement_along_one_axis_at_0_K_Å": {"In": 0.044, "Ga": 0.046, "Sb": 0.04}, "rms_displacement_by_axis_at_298_K_Å": {"In": {"c": 0.121, "perpendicular to c": 0.139}, "Ga": {"c": 0.112, "perpendicular to c": 0.114}, "Sb": {"c": 0.106, "perpendicular to c": 0.111}}}, "structure": {"cell": {"a": 4.373, "c": 53.734}, "sites": [["In", "3a", 0, 0, 0], ["Ga", "3a", 0, 0, 0.1988], ["Ga", "3a", 0, 0, 0.4017], ["Ga", "3a", 0, 0, 0.5973], ["Ga", "3a", 0, 0, 0.8002], ["Sb", "3a", 0, 0, 0.0523], ["Sb", "3a", 0, 0, 0.248], ["Sb", "3a", 0, 0, 0.4509], ["Sb", "3a", 0, 0, 0.6463], ["Sb", "3a", 0, 0, 0.8495]], "relaxed_in": "r²SCAN+rVV10", "starting_structure": "a calculated one from the Materials Project"}, "ground_state": {"method": "r²SCAN+rVV10", "program": "dft", "energy_above_hull_meV_per_atom": 15, "magnetic_order": "none"}, "notes_on_the_results": {"notes": ["For the interpolation, each force constant is shared among its pair's periodic images, with weights that fall as the seventh power of their distance, and the shares are then adjusted to meet Born and Huang's conditions of rotational invariance and zero stress. That leaves the modes at the superlattice's own wavevectors as they were calculated.", "With so small a gap the electrons are smeared by 0.15 eV, as a metal's are, which can put some of them across it.", "The zone's boundary is listed only where a wave doubles the cell. The softest mode there has 62% of its kinetic energy on Sb and 34% on Ga, and moves the atoms mostly perpendicular to c.", "The dispersion's lines are in the reciprocal axes of the conventional cell, and run from Γ up to the wave that doubles the primitive cell. A point with * is interpolated, which is least sure for the lowest branches, and can make a real mode imaginary, or an imaginary one real. On a superlattice under 10 Å across, a low mode with * can be off by half or more, as one was in our test of HfVGe. Without the LO–TO splitting, its longitudinal modes may be too low at ζ = 0, and any interpolated point is less sure.", "The remaining notes are on the crystal's structure and ground state.", "In r²SCAN+rVV10, a gap as narrow as this crystal's is often half the real one, or less."]}, "run_times": {"this_property": ["r²SCAN+rVV10 single point (10 atoms, 200 k-points): 29 s on 4 vCPUs (AMD EPYC).", "r²SCAN+rVV10 single point, 81 runs: from 17 s (10 atoms, 200 k-points) to 5.5 min (20 atoms, 392 k-points) on 16 vCPUs (AMD EPYC), summing to 84 min.", "phonopy, phonon spectrum and thermal properties from given force constants (10 atoms): 2 s on 4 vCPUs (AMD EPYC).", "phonopy, phonon spectrum and thermal properties from given force constants (10 atoms): 2 s on 1 vCPU (Intel Xeon).", "phonopy, phonon density of states from given force constants (10 atoms): 1 s on 1 vCPU (Intel Xeon).", "phonopy, phonon dispersion from given force constants (10 atoms): 1 s on 1 vCPU (Intel Xeon).", "Together these used 22 vCPU-hours."]}}